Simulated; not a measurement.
{"material": "amorphous Ge₂₂Sb₂₂Se₅₆", "nominal_atomic_percent": {"Ge": 22.0, "Sb": 22.0, "Se": 56.0}, "how_its_cells_were_made": "A learned potential (a NEP) cooled 6 melts of about 100 atoms (starting temperature 1200 K) at 0.7 K/ps, under 0.3 GPa, and another, PET-MAD, annealed them. VASP, in r²SCAN+rVV10 without spin, then relaxed each glass's atoms and volume at 0 K. The melts were cooled under a load, which was chosen to bring six trial glasses near their measured densities. So fast a quench leaves more disorder than a real glass has, and the composition may really crystallise or unmix.", "cell": "Number 6 of 6. One cell's values scatter about the glass's.", "atoms_in_the_cell": {"Ge": 22, "Sb": 22, "Se": 56}, "structure": {"method": "A learned potential's quench, last relaxed in r²SCAN+rVV10 by our DFT code.", "cubic_cell_side_angstrom": 14.303, "positions_angstrom": {"Ge": [[10.58, 3.28, 5.21], [2.06, 0.31, 0.99], [2.59, 8.4, 13.48], [4.12, 6.95, 9.98], [10.4, 7.06, 12.87], [0.69, 7.27, 2.13], [12.0, 13.25, 2.32], [0.41, 0.49, 10.38], [1.53, 0.18, 7.01], [10.65, 11.01, 4.59], [6.26, 5.47, 7.17], [13.92, 13.24, 13.28], [10.84, 11.79, 7.55], [5.91, 3.62, 3.81], [5.25, 10.18, 12.61], [7.0, 12.54, 0.32], [9.87, 4.85, 8.89], [11.39, 1.29, 2.87], [10.06, 7.26, 5.59], [7.9, 4.81, 2.55], [4.69, 7.42, 6.65], [3.89, 12.18, 7.25]], "Sb": [[14.06, 11.54, 2.61], [0.7, 8.13, 5.49], [6.92, 13.84, 10.77], [12.07, 6.41, 9.21], [4.05, 2.42, 9.03], [10.45, 8.79, 9.76], [9.83, 13.68, 11.12], [4.0, 2.11, 11.96], [4.12, 1.45, 3.59], [11.97, 9.86, 1.48], [0.08, 3.18, 7.64], [1.17, 4.62, 13.2], [0.86, 3.38, 2.72], [9.33, 3.85, 11.48], [7.16, 1.92, 0.4], [7.49, 7.46, 0.27], [7.51, 13.87, 7.08], [11.77, 2.27, 0.34], [1.74, 10.35, 11.62], [4.94, 7.28, 2.86], [1.41, 6.68, 9.54], [4.2, 13.09, 2.28]], "Se": [[10.01, 7.05, 0.89], [8.72, 14.18, 0.02], [11.74, 13.26, 14.19], [3.19, 2.57, 1.3], [10.48, 2.95, 7.53], [12.71, 2.31, 4.61], [11.8, 8.98, 3.99], [9.29, 1.61, 4.03], [9.04, 10.71, 6.34], [0.47, 6.79, 12.04], [7.01, 12.02, 8.83], [8.46, 6.43, 7.66], [13.57, 8.07, 0.47], [9.39, 3.45, 0.27], [4.24, 9.96, 0.39], [0.82, 1.0, 13.24], [13.49, 12.74, 11.01], [1.79, 12.55, 5.78], [4.78, 7.73, 12.22], [2.45, 6.47, 6.71], [2.03, 8.86, 3.26], [13.94, 6.26, 4.01], [7.5, 7.16, 3.37], [5.16, 13.72, 5.85], [6.52, 3.33, 6.2], [6.92, 1.41, 8.94], [11.57, 5.1, 12.13], [3.68, 4.64, 12.38], [13.21, 4.3, 1.2], [13.63, 0.6, 7.92], [2.8, 14.09, 9.03], [9.88, 12.05, 2.63], [4.99, 13.75, 14.17], [5.07, 8.66, 8.63], [12.15, 12.51, 5.66], [1.21, 9.25, 9.32], [12.25, 10.3, 8.68], [5.03, 9.01, 5.01], [4.01, 11.41, 11.04], [10.96, 1.73, 11.19], [0.31, 0.75, 2.6], [1.55, 3.43, 9.75], [2.19, 5.69, 1.15], [11.44, 9.07, 12.17], [6.6, 2.38, 12.18], [6.68, 11.96, 2.56], [10.35, 5.3, 4.07], [2.0, 2.32, 6.06], [4.07, 5.19, 4.12], [10.29, 13.85, 8.54], [7.55, 10.96, 12.89], [8.24, 6.88, 11.95], [5.52, 4.96, 9.46], [6.17, 5.27, 0.65], [12.32, 6.82, 6.7], [0.97, 11.77, 0.3]]}}, "density": {"method": "The volume that VASP's r²SCAN+rVV10 gave after the learned potential's quench.", "known_error": "It was about 4% under the measured density in 32 chalcogenide glasses and films.", "g_per_cm3": 4.94}, "thermal_conductivity": {"method": "Calculated by the harmonic theory of Allen and Feldman, in r²SCAN+rVV10 without spin, by our plane-wave PAW DFT code. That relaxed the cell's atoms again at its volume, to 0.003 eV/Å, and found its force constants by perturbation theory, at 300 eV and Γ. They were interpolated to 4×4×4 wavevectors, with the long-ranged forces of the Born charges. A mode's diffusivity sums its couplings to the others by the heat flux, and we gave that sum's delta function a Gaussian's standard deviation of 0.37 meV, which is four spacings of the lower half of the modes. The modes have Bose–Einstein statistics, and the structure is frozen at every temperature. Anharmonicity, the long free paths of sound waves, any electrons' heat and a film's interfaces are left out.", "known_error": "It usually reads low, and it failed its check on changes. For about 35 chalcogenide glasses and films at room temperature, it gave a median of about 0.75 of the measured value, and 0.6 to 1.15 for eight in ten. Most bulk selenides read about 0.7, as did Ge₂Sb₂Te₅, the best-measured film, while one laboratory's films and two Te-rich glasses mostly read high. It followed the changes among bulk Ge–Ga–Se glasses, but among like tellurides it did worse than assuming none. Other temperatures are unchecked, and many such glasses soften or crystallise below 600 K.", "at_300_k_w_per_m_k": 0.16, "along_x_y_and_z_at_300_k_w_per_m_k": [0.149, 0.145, 0.187], "by_temperature_w_per_m_k": {"100 K": 0.145, "150 K": 0.154, "200 K": 0.157, "250 K": 0.159, "300 K": 0.16, "400 K": 0.161, "500 K": 0.162, "600 K": 0.162}}, "dielectric_response": {"method": "Perturbation theory in r²SCAN+rVV10 by our DFT code, on one shifted k-point, with the ions' part from the harmonic modes at Γ. One soft mode can dominate that part in a cell.", "known_error": "These weren't checked against measurements, and defect levels in a quenched cell's gap can inflate them. In 99 chalcogenide cells the electronic constant was a median 6% above that of a method in VASP, and the static one 9%. In this cell, the program warned that the k-points may be too few for this response.", "electronic_dielectric_constant": 10.9, "static_dielectric_constant": 24.6, "mean_born_charges_e": {"Ge": 2.3, "Sb": 2.47, "Se": -1.87}}, "run_times": ["r²SCAN+rVV10 relaxation, perturbation theory with a field and Allen–Feldman sums in our DFT code (100 atoms): 996 s on 16 vCPUs (AMD EPYC)."]}